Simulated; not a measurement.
{"material": "amorphous Si₀.₇Sc₀.₃O₁.₈₅ on Si", "family": "amorphous insulators on silicon, germanium and other cubic channels", "design": {"channel": "Si", "host": "Si", "guest": "Sc", "share": 0.3, "nitrogen": 0}, "what": "one cell of amorphous Si₀.₇Sc₀.₃O₁.₈₅", "formula": "Sc12O74Si28", "method": "Quenched from the melt with the learned potential PET-MAD, which also gave the vibrations, and relaxed with its cell in r²SCAN (our DFT code). The gap with vibrations is from one snapshot, so its difference from the gap at rest is noisy. A gap is at Γ. It passes over one filled level for every 20 anions, and up to as many empty ones that are spread over fewer than ten atoms. The optical permittivity is from r²SCAN in VASP.", "check_against_measurements": {"summary": "This method failed its check, against internal photoemission from one group on 12 channels and photoemission from seven groups on silicon. Between channels, a change in the insulator's conduction edge over the channel's valence edge was 0.68 eV off (root mean square), where 0.5 was allowed and predicting no change gives 0.70. A change of insulator was 0.69 eV off for electrons, against 0.64, and 0.87 for holes, against 0.92. Without silica, both were about twice as far off as predicting no change. Against internal photoemission, the conduction edges of insulators other than silica lay 0.5 eV too low on silicon, on average, and 0.5 eV too high on germanium. Barriers for holes were 0.7 eV too high on average, and Al₂O₃'s and HfO₂'s on silicon 0.9 to 2.3 eV too high. Nine of the alloy channels weren't compared, SiGe among them. The channel's gap, which the barrier for electrons subtracts, is unchecked, as are the density, the permittivity and the bonds.", "properties": {}}, "caveats": ["By our own rule, a cell is partly crystallised if its cations' strongest Bragg peak is over half a perfect crystal's. Glassy ones have 0.15 to 0.4 of it, and some lie between.", "The hybrid's gaps of these glasses can miss those of real films by about 2 eV either way. Silica's is 9.9 eV against a measured 8.9 (Afanas'ev and Stesmans, 2000)."], "quench_ps": 13.8, "partly_crystallised": false, "density_g_cm3": 2.682, "optical_permittivity_zz": 2.632, "gap_ev": {"r2scan": 4.992, "hse06": 6.327, "dielectric_dependent_pbe0": 8.396, "dielectric_dependent_pbe0_with_vibrations": 8.046}, "cations": {"Sc": {"anions_around": 5.75, "median_bond_angstrom": 2.138}, "Si": {"anions_around": 4.0, "median_bond_angstrom": 1.624}}, "largest_force_left_ev_angstrom": 0.029, "structure_from_learned_potential": {"lattice_angstrom": [[11.711, 0.0, 0.0], [0.0, 11.711, 0.0], [0.0, 0.0, 11.711]], "sites_fractional": [["O", 0.1913, 0.573, 0.3015], ["O", 0.2289, 0.0495, 0.3409], ["O", 0.1213, 0.7758, 0.7123], ["O", 0.4624, 0.8043, 0.6292], ["Si", 0.4377, 0.6733, 0.6704], ["Si", 0.9882, 0.0178, 0.608], ["Sc", 0.2335, 0.9687, 0.7328], ["Si", 0.1033, 0.9564, 0.0063], ["O", 0.4553, 0.0138, 0.1737], ["O", 0.9466, 0.6671, 0.6024], ["O", 0.0466, 0.0804, 0.9761], ["Si", 0.9819, 0.7718, 0.6835], ["O", 0.4658, 0.9102, 0.3664], ["O", 0.021, 0.4152, 0.2625], ["O", 0.6221, 0.83, 0.7816], ["Si", 0.7789, 0.6432, 0.1546], ["Sc", 0.7244, 0.4464, 0.3425], ["O", 0.222, 0.7019, 0.1072], ["O", 0.2953, 0.3582, 0.6218], ["Sc", 0.8687, 0.0164, 0.9865], ["O", 0.4888, 0.1969, 0.8043], ["Si", 0.0785, 0.3079, 0.3212], ["O", 0.5533, 0.8262, 0.996], ["Si", 0.7264, 0.4684, 0.9697], ["O", 0.2235, 0.6567, 0.8759], ["O", 0.6142, 0.0217, 0.8806], ["Si", 0.2452, 0.1424, 0.2383], ["O", 0.6822, 0.4032, 0.085], ["O", 0.6445, 0.6813, 0.1621], ["O", 0.5327, 0.128, 0.3606], ["O", 0.0347, 0.6365, 0.9944], ["O", 0.9836, 0.2854, 0.7913], ["O", 0.2154, 0.4935, 0.0269], ["Si", 0.9907, 0.5353, 0.6198], ["O", 0.5158, 0.6022, 0.5841], ["O", 0.8502, 0.8962, 0.3584], ["O", 0.1788, 0.3332, 0.4166], ["O", 0.6719, 0.7685, 0.5115], ["O", 0.1397, 0.9261, 0.1376], ["Si", 0.4849, 0.0681, 0.8468], ["Si", 0.7889, 0.9963, 0.284], ["Si", 0.5473, 0.8977, 0.6837], ["O", 0.6619, 0.5574, 0.4335], ["Si", 0.4882, 0.5524, 0.8981], ["O", 0.285, 0.7822, 0.3123], ["O", 0.574, 0.3322, 0.2728], ["O", 0.2521, 0.1308, 0.7665], ["O", 0.7678, 0.8726, 0.9582], ["Si", 0.4735, 0.2513, 0.3366], ["O", 0.8239, 0.5607, 0.2537], ["Si", 0.2942, 0.397, 0.9703], ["Si", 0.8667, 0.3551, 0.7705], ["Si", 0.589, 0.6611, 0.4799], ["O", 0.8612, 0.7514, 0.1396], ["O", 0.0621, 0.0312, 0.7243], ["O", 0.142, 0.2294, 0.2262], ["O", 0.4138, 0.3192, 0.4387], ["Si", 0.2856, 0.3009, 0.499], ["Sc", 0.4324, 0.1717, 0.0782], ["O", 0.476, 0.6472, 0.8001], ["Si", 0.6618, 0.2901, 0.1628], ["Si", 0.1696, 0.622, 0.0018], ["O", 0.1041, 0.551, 0.7041], ["Sc", 0.3395, 0.2772, 0.7602], ["O", 0.8208, 0.4049, 0.8958], ["O", 0.4911, 0.6923, 0.3834], ["O", 0.7654, 0.2803, 0.7163], ["Si", 0.6434, 0.885, 0.9065], ["O", 0.2736, 0.1642, 0.5201], ["O", 0.9733, 0.2273, 0.3652], ["O", 0.4456, 0.7819, 0.1761], ["Si", 0.1883, 0.6533, 0.7416], ["Sc", 0.3249, 0.9363, 0.0775], ["O", 0.2679, 0.0943, 0.1116], ["O", 0.4454, 0.9776, 0.746], ["Sc", 0.7764, 0.8975, 0.5219], ["O", 0.6563, 0.9644, 0.2613], ["O", 0.64, 0.9777, 0.6183], ["O", 0.2221, 0.3133, 0.8856], ["O", 0.7839, 0.3279, 0.4402], ["Si", 0.5356, 0.7232, 0.0881], ["Sc", 0.7442, 0.1185, 0.7189], ["Si", 0.2059, 0.0499, 0.4809], ["Sc", 0.9773, 0.8626, 0.2018], ["Sc", 0.9019, 0.7314, 0.958], ["Si", 0.1948, 0.6967, 0.2475], ["O", 0.7856, 0.1063, 0.368], ["O", 0.8576, 0.0617, 0.5978], ["O", 0.9856, 0.8796, 0.0036], ["O", 0.3676, 0.2166, 0.252], ["Sc", 0.0968, 0.1808, 0.8404], ["O", 0.0629, 0.7388, 0.2761], ["O", 0.0661, 0.0542, 0.4989], ["Si", 0.528, 0.0074, 0.2895], ["O", 0.9095, 0.7689, 0.7968], ["O", 0.3744, 0.325, 0.0523], ["O", 0.7839, 0.5887, 0.0204], ["O", 0.302, 0.6525, 0.664], ["O", 0.2489, 0.9517, 0.566], ["Sc", 0.0247, 0.5594, 0.3381], ["O", 0.615, 0.4975, 0.8934], ["O", 0.8963, 0.465, 0.6906], ["O", 0.4767, 0.6167, 0.0217], ["O", 0.8354, 0.0864, 0.8476], ["Si", 0.8366, 0.2342, 0.357], ["O", 0.3887, 0.4561, 0.878], ["O", 0.2129, 0.9248, 0.9274], ["Si", 0.4225, 0.7886, 0.3168], ["O", 0.7843, 0.2777, 0.2287], ["O", 0.8646, 0.0085, 0.1693], ["O", 0.6037, 0.1869, 0.1003], ["O", 0.4088, 0.0453, 0.9582], ["O", 0.0133, 0.4952, 0.4924], ["O", 0.9508, 0.8787, 0.5976]]}, "structure_after_r2scan": {"lattice_angstrom": [[11.538, -0.273, -0.31], [-0.273, 12.084, 0.317], [-0.31, 0.317, 11.166]], "sites_fractional": [["O", 0.192, 0.5821, 0.316], ["O", 0.2603, 0.0537, 0.3422], ["O", 0.11, 0.7655, 0.6891], ["O", 0.4485, 0.8215, 0.6213], ["Si", 0.4305, 0.6924, 0.6713], ["Si", 0.9878, 0.0068, 0.5797], ["Sc", 0.2323, 0.9926, 0.747], ["Si", 0.0984, 0.9583, 0.9996], ["O", 0.4652, 0.0215, 0.1868], ["O", 0.9315, 0.6649, 0.5712], ["O", 0.0392, 0.075, 0.9541], ["Si", 0.9681, 0.7587, 0.6663], ["O", 0.4775, 0.9009, 0.3824], ["O", 0.0421, 0.4159, 0.244], ["O", 0.6183, 0.8435, 0.7658], ["Si", 0.774, 0.6355, 0.1668], ["Sc", 0.7748, 0.4447, 0.4168], ["O", 0.2266, 0.7008, 0.1047], ["O", 0.3142, 0.3426, 0.6446], ["Sc", 0.8607, 0.0055, 0.9377], ["O", 0.4982, 0.1867, 0.8752], ["Si", 0.1008, 0.3178, 0.3217], ["O", 0.5724, 0.7969, 0.9943], ["Si", 0.7097, 0.4757, 0.9723], ["O", 0.2017, 0.6445, 0.8693], ["O", 0.6325, 0.0027, 0.9153], ["Si", 0.2612, 0.1498, 0.2336], ["O", 0.6657, 0.4126, 0.0935], ["O", 0.6411, 0.6658, 0.186], ["O", 0.5379, 0.1234, 0.3865], ["O", 0.0281, 0.6199, 0.0177], ["O", 0.9533, 0.2895, 0.7977], ["O", 0.2161, 0.4905, 0.0426], ["Si", 0.9641, 0.5362, 0.6046], ["O", 0.519, 0.6195, 0.6067], ["O", 0.8707, 0.9093, 0.3379], ["O", 0.203, 0.3592, 0.4186], ["O", 0.6808, 0.7584, 0.5014], ["O", 0.1374, 0.9364, 0.1412], ["Si", 0.5077, 0.0547, 0.8687], ["Si", 0.8002, 0.0038, 0.257], ["Si", 0.5442, 0.9158, 0.6646], ["O", 0.6618, 0.5417, 0.4609], ["Si", 0.472, 0.5662, 0.9044], ["O", 0.2905, 0.79, 0.3096], ["O", 0.5838, 0.3354, 0.3062], ["O", 0.2527, 0.1441, 0.7942], ["O", 0.7827, 0.8503, 0.9307], ["Si", 0.4844, 0.2453, 0.3541], ["O", 0.8281, 0.5545, 0.2715], ["Si", 0.2785, 0.4032, 0.9676], ["Si", 0.8374, 0.3591, 0.7738], ["Si", 0.5943, 0.6494, 0.4887], ["O", 0.8555, 0.7444, 0.1445], ["O", 0.0634, 0.0419, 0.6996], ["O", 0.1545, 0.229, 0.2367], ["O", 0.4221, 0.2906, 0.4638], ["Si", 0.2916, 0.296, 0.515], ["Sc", 0.4509, 0.171, 0.0676], ["O", 0.4585, 0.6733, 0.8143], ["Si", 0.667, 0.3118, 0.194], ["Si", 0.1643, 0.6135, 0.0076], ["O", 0.0913, 0.5468, 0.6768], ["Sc", 0.3532, 0.2783, 0.8035], ["O", 0.7975, 0.4125, 0.8979], ["O", 0.4899, 0.6807, 0.3863], ["O", 0.733, 0.2839, 0.7173], ["Si", 0.6502, 0.8688, 0.9026], ["O", 0.2319, 0.1719, 0.5242], ["O", 0.9954, 0.2513, 0.3917], ["O", 0.4565, 0.7882, 0.1787], ["Si", 0.1765, 0.6493, 0.7246], ["Sc", 0.322, 0.9407, 0.0948], ["O", 0.2769, 0.1028, 0.1037], ["O", 0.4733, 0.0077, 0.7357], ["Sc", 0.7625, 0.8996, 0.491], ["O", 0.6699, 0.9717, 0.3062], ["O", 0.6377, 0.9826, 0.5809], ["O", 0.1953, 0.3308, 0.8769], ["O", 0.7894, 0.2715, 0.482], ["Si", 0.5343, 0.712, 0.1011], ["Sc", 0.7562, 0.1434, 0.6418], ["Si", 0.2115, 0.0475, 0.4782], ["Sc", 0.9728, 0.8617, 0.1984], ["Sc", 0.9022, 0.7209, 0.9597], ["Si", 0.1965, 0.7008, 0.2491], ["O", 0.8274, 0.1246, 0.3017], ["O", 0.8661, 0.0613, 0.5395], ["O", 0.9859, 0.873, 0.9931], ["O", 0.3855, 0.2252, 0.2463], ["Sc", 0.0854, 0.1965, 0.8272], ["O", 0.063, 0.7355, 0.2651], ["O", 0.0721, 0.0147, 0.467], ["Si", 0.5353, 0.01, 0.3133], ["O", 0.9077, 0.7271, 0.7869], ["O", 0.3695, 0.3122, 0.0192], ["O", 0.7747, 0.5894, 0.0264], ["O", 0.2942, 0.6554, 0.6526], ["O", 0.2679, 0.9668, 0.5805], ["Sc", 0.0195, 0.5546, 0.3117], ["O", 0.5965, 0.5126, 0.8907], ["O", 0.8687, 0.4675, 0.682], ["O", 0.4641, 0.6085, 0.0401], ["O", 0.8239, 0.0688, 0.7823], ["Si", 0.8573, 0.2352, 0.3689], ["O", 0.3688, 0.4741, 0.8748], ["O", 0.2071, 0.9273, 0.9257], ["Si", 0.4309, 0.7868, 0.3238], ["O", 0.7968, 0.3256, 0.2649], ["O", 0.84, 0.9936, 0.1244], ["O", 0.6156, 0.2013, 0.1372], ["O", 0.4177, 0.0068, 0.9646], ["O", 0.9527, 0.4855, 0.4718], ["O", 0.9301, 0.876, 0.5977]]}, "run_times": ["r²SCAN and HSE06 on the channel's crystal in our DFT code (8 atoms): 26 s on 16 vCPUs (Intel Xeon).", "melt, quench and vibrations of the glass with PET-MAD, 6 runs (114 atoms): 978 to 2,525 s each on 4 vCPUs (AMD EPYC, Intel Xeon).", "r²SCAN relaxation of the glass in our DFT code, 6 runs (114 atoms): 125 to 663 s each on 16 vCPUs (AMD EPYC, Intel Xeon).", "levels of the glass in our DFT code, once with HSE06 and twice with dielectric-dependent PBE0, 6 runs (114 atoms): 268 to 544 s each on 16 vCPUs (AMD EPYC, Intel Xeon).", "melt and quench of the insulator on the channel with PET-MAD, 10 runs (235 atoms): 844 to 1,925 s each on 16 vCPUs (AMD EPYC, Intel Xeon).", "r²SCAN relaxation of the stack in our DFT code, 10 runs (235 atoms): 101 to 236 s each on 16 vCPUs (AMD EPYC, Intel Xeon)."]}